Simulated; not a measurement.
{"formula": "LaPt4Si12", "space_group": "Im-3", "property": "optical response and colour of a metal", "method": {"name": "r²SCAN", "program": "dft", "known_error": "In our tests on 21 metals, its reflectance near 633 nm missed the measured one by 4 percentage points in the median, but by 19 to 28 in copper, TiN and AuAl₂, and in an earlier test by 38 in VN."}, "notes": ["The spectrum is that of independent particles, without local fields or spin–orbit coupling. The free electrons' damping isn't calculated, but taken as 0.1 eV. The transitions between bands are smeared by 0.1 eV, and their lifetimes, which would smooth peaks and dips, are left out.", "A reflectance is a flat surface's at normal incidence, and the colour is that of its mirror reflection in daylight. They and ε are means over polarisations. The film is free-standing and has that mean ε, and the sunlight is AM1.5G. The sphere is far smaller than the wavelength, and a value for a range is a mean over photon energy. The dip is the lowest clear local minimum from 390 to 750 nm, and its place is only rough.", "r²SCAN misplaces the f levels of La, so the transitions from or to them are unreliable.", "The lowest plasmon is taken as the first energy at which ε₁ rises through zero with an ε₂ under 2, or under 5 if that zero is sharp. The strongest peak of energy loss can lie far higher. Over 8 eV ε₁ often grazes zero, so the plasmon can be many eV wide, and another zero could have counted. Its energy hasn't been tested against measurement."], "structure": {"cell": {"a": 8.378}, "sites": [["La", "2a", 0, 0, 0], ["Pt", "8c", 0.25, 0.25, 0.25], ["Si", "24g", 0, 0.1489, 0.3588]], "relaxed_in": "r²SCAN", "starting_structure": "a calculated one from the Alexandria database"}, "values": {"unscreened_plasma_energy_of_free_electrons_eV": 3.92, "lowest_plasmon_eV": 17.49, "interband_onset_eV": null, "reflectance_percent": {"450 nm": 44, "550 nm": 45, "633 nm": 40, "650 nm": 42}, "permittivity_at_633_nm": {"ε1": 2.2, "ε2": 11}, "dip_in_reflectance": {"wavelength_nm": 610, "reflectance_percent": 39}, "interband_ε2": {"0.5 eV": 109, "0.75 eV": 67, "1 eV": 43, "1.25 eV": 22, "1.5 eV": 13, "2 eV": 11, "3 eV": 17, "5 eV": 9.5}, "colour_CIELAB": {"L*": 72, "a*": -5, "b*": -1, "C*": 5}, "sunlight_absorbed_by_an_opaque_piece_percent": 41, "daylight_through_a_10_nm_film_percent": 30, "absorption_of_a_small_sphere_in_water_um2_per_um3": {"400 to 700 nm": 14, "700 to 1350 nm": 7.0}, "mean_interband_ε2_from_800_to_2500_nm": 46}, "ground_state": {"method": "r²SCAN", "program": "dft", "energy_above_hull_meV_per_atom": 45, "magnetic_order": "none"}, "notes_on_the_results": {"notes": ["The mean ε₁ first rises through zero at 1.85 eV, but with an ε₂ of 11 that is too damped to count as a plasmon. The lowest zero that is sharp, or has little loss, is the plasmon at 17.49 eV.", "Up to 8 eV, the mean ε₂ of the transitions between bands has a local peak of 18 at 3.2 eV. It is already over 1 at 0.3 eV, the lowest energy that is looked at, so no onset is given. A clear window, in which it stays under 1 just above the plasmon, is looked for only where the plasmon lies under 5 eV.", "Between 0.5 and 5 eV, a small sphere of it in water absorbs with its most prominent peak at 1.72 eV, where its cross-section for each volume is 17 μm² per μm³ and ε is −3.0 + 11i. By 5 eV that cross-section has risen further, to 56. The sphere's plasmon needs ε₁ near −3.5 and a small ε₂."]}, "run_times": {"this_property": ["r²SCAN single point with independent-particle optics (17 atoms, 6×6×6 k-mesh, 187 bands, k·p interpolation between the k-points): 65 s on 4 vCPUs (AMD EPYC)."]}}